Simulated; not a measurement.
{"property": "hyperfine couplings of a paramagnetic defect, as ESR and ENDOR would see them", "host": "rock-salt MgO", "formula": "MgO", "defect": "a vacancy of Mg next to a vacancy of O", "symbol": "v_Mg–v_O", "charge": 1, "spin_S": "1/2", "method": "Every coupling is calculated by DFT, and not measured, in the plane-wave PAW program VASP 6.6.1 (a patched build), with the tensors as in Szász, Hornos, Marsman and Gali (Phys. Rev. B 88, 075202). Each is under its method's name: the screened hybrid HSE06; DD-PBE0, an unscreened hybrid with a share of 1/ε∞ = 0.333 of exact exchange (with ε∞ from r²SCAN in our DFT code); the meta-GGA r²SCAN; or the GGA PBEsol. With less exact exchange a trapped carrier tends to spread further. The cell has 160 sites, on r²SCAN's lattice from our DFT code, with the Γ point alone, a cutoff of 405 eV and the PAW files Mg_pv and O. The starting structure and the spin came from an earlier search over sites, shapes and spins, in r²SCAN and HSE06 in our DFT code. HSE06 relaxed it at that spin, aiming at forces under 0.05 eV/Å. Each method was then made self-consistent at that one structure and spin, from HSE06's orbitals. The contact term includes VASP's perturbative term for the core's polarisation at O, which VASP finds with a GGA's potential in every method. It leaves out the frozen core's polarisation at Mg. The calculation is scalar-relativistic, with no spin–orbit coupling, and so has no g shift and no orbital term. It has no vibrations either. Nuclear spins, moments and abundances are from EasySpin's table, after Stone (IAEA INDC(NDS)-0658 and 0650).", "lab_check": "For nuclei other than transition-metal guests' own, the method passed its check against 73 measured couplings of 45 centres: HSE06's median error in a coupling's size was 7%, with 65 within 30%. DD-PBE0's was 7%, r²SCAN's 10% and PBEsol's 19%. HSE06's median error in 16 measured quadrupole couplings' sizes was 8%, and 58 of 71 centres had the point group of their source's model. Signs weren't checked, and many of the measured values were read from abstracts or from others' tables. Another 8 measured centres have no finished calculation.", "known_error": "In tests in HSE06 on a few centres, the largest coupling of the atom with the most spin changed by up to 7% in a cell twice as large (5 centres, in SiC, AlN, Si₃N₄ and HfO₂), by up to 3% with a higher cutoff and finer grids (9 centres), and by under 1% when relaxed further (10). In the first two of those tests, weaker couplings changed by up to 11% and 6%. All of those were at the Γ point. For five more centres in smaller cells of InGaZnO₄, In₂O₃ and ZnO, three of them at a mean-value point, the higher cutoff and finer grids changed none by over 4%. In narrower gaps the spin reaches further, and the errors are larger: for Se⁺ in Si, in PBEsol, 512 sites on a mesh changed the nearest Si's coupling by about 20%, and a weaker one by over a factor of two. Each PAW file was tested on a few small radicals or free ions, against all-electron X2C in PySCF in the same functional, with the coupling's operator by our own code. Each isotope below has VASP's error in a for the worst test with s-like spin, and for the worst with pure p or d spin, whose a comes from polarisation alone, where there was such a test. Those errors are percentages of the all-electron HSE06 value, and a positive one lies on the side away from zero. With p or d spin, much of r²SCAN's and PBEsol's difference from HSE06 in a is this error in the core's treatment, so b and the atoms' spins compare the functionals more fairly. The field gradients weren't tested in that way. Quadrupole couplings of B, Zn, Ga, Ge and In may be somewhat off. Searching 61 defects again, with three times the random moves, found a lower state at 7 of their 183 stable charges (4%).", "definitions": "Couplings are for H = S·A·I, with the state's whole spin S, and include the sign of the isotope's magnetic moment. The isotropic part a is the contact term. The axial part b is half of the dipolar principal value of largest size, so an axial tensor has a + 2b along its axis and a − b across it. At g = 2, 28.0 MHz splits a line by 1 mT. Vzz is the electric field gradient's principal value of largest size, and η is |Vxx − Vyy|/|Vzz|. In the methods other than HSE06, b and Vzz are from the principal values whose axes lie nearest to HSE06's. An atom's spin is the net spin, in electrons, of all the space that is nearer to it than to any other atom, so a vacancy's is shared among its neighbours. The parts by angular momentum are those within its PAW sphere, which misses much of a diffuse orbital and can take in some of a neighbour's. Places are in Å from the defect's middle. They and the axes are in the Cartesian frame of the primitive cell below. A small v is a vacancy.", "structure_in_HSE06": {"in_words": "A 6-fold site of Mg is empty. A 6-fold site of O is empty. The two empty sites are 2.10 Å apart.", "atoms_as_element_x_y_z_spin": ["O 0.00 -3.14 0.00 0.80", "O 0.00 -1.03 2.23 0.02", "O 2.23 -1.03 0.00 0.02", "O -2.23 -1.03 0.00 0.02", "O 0.00 -1.03 -2.23 0.02", "Mg 0.00 3.33 0.00 0.00", "Mg 0.00 0.99 2.29 0.00", "Mg 2.29 0.99 0.00 0.00", "Mg -2.29 0.99 0.00 0.00", "Mg 0.00 0.99 -2.29 0.00", "O 0.00 3.08 2.05 0.00", "O 2.05 3.08 0.00 0.00", "O 0.00 3.08 -2.05 0.00", "O -2.05 3.08 0.00 0.00", "Mg 2.05 -1.05 -2.05 0.00", "Mg 2.05 -1.05 2.05 0.00", "Mg -2.05 -1.05 2.05 0.00", "Mg -2.05 -1.05 -2.05 0.00", "O 2.05 1.04 2.05 0.00", "O 2.05 1.04 -2.05 0.00", "O -2.05 1.04 2.05 0.00", "O -2.05 1.04 -2.05 0.00"]}, "spin_on_all_atoms_by_element": {"HSE06": {"Mg": -0.02, "O": 1.01}, "DD-PBE0": {"Mg": -0.01, "O": 1.01}, "r²SCAN": {"Mg": -0.02, "O": 1.02}, "PBEsol": {"Mg": -0.01, "O": 1.01}}, "isotopes": {"¹⁷O": {"I": "5/2", "γ/2π_MHz/T": -5.774, "Q_barn": -0.0256, "natural_abundance_percent": 0.038, "tests_on_radicals": {"with s-like spin": {"all_electron_a_in_HSE06_MHz": -275, "VASP's_error_percent": {"HSE06": 3, "r²SCAN": 15, "PBEsol": 6}}, "with pure p spin": {"all_electron_a_in_HSE06_MHz": -58.8, "VASP's_error_percent": {"HSE06": 5, "r²SCAN": 69, "PBEsol": 19}}, "VASP's_error_in_b_in_HSE06_percent": 2}}, "²⁵Mg": {"I": "5/2", "γ/2π_MHz/T": -2.608, "Q_barn": 0.199, "natural_abundance_percent": 10.0, "tests_on_radicals": {"with s-like spin": {"all_electron_a_in_HSE06_MHz": -177, "VASP's_error_percent": {"HSE06": 0, "r²SCAN": -6, "PBEsol": 0}}, "VASP's_error_in_b_in_HSE06_percent": 1}}}, "about_the_shells": "No symmetry was imposed on the runs. The approximate point group has those of the crystal's operations that keep the nearby atoms within 0.07 Å (0.2 Å in a flexible network, if its bonds match), and the main spins and their couplings within 15%, in HSE06 or on a mesh if one was run. Spins and tensors are averaged over it, since the supercell and its k-point often have less symmetry than the defect. Where they split like nuclei by more than that, the group found is too low. A shell is the nuclei of one element that lie about as far from the defect's middle and whose principal values match within about 5% of the largest, by symmetry or by chance. Its values are their mean, and its place, neighbours and axis are those of one of them. Only the defect's own atoms, those with the most spin and the most strongly coupled are given, and none that lies nearly as close to the defect's image in the next cell. The values are for one frozen structure, whose spin can be gathered on fewer atoms than ESR finds. A real centre that hops or tunnels between like distortions shows their average, and one on another of the host's sites may differ.", "approximate_point_group": "C4v", "shells": [{"nucleus": "¹⁷O", "count": 1, "role": "the one with the most spin in HSE06", "place_Å": "0.00 -3.14 0.00", "neighbours": "5 Mg at 2.14 to 2.24 Å", "spin_on_each_atom": {"HSE06": 0.798, "DD-PBE0": 0.857, "r²SCAN": 0.632, "PBEsol": 0.481}, "spin_in_its_sphere_in_HSE06": {"s": 0.012, "p": 0.634}, "isotropic_a_MHz": {"HSE06": -45.9, "DD-PBE0": -52.4, "r²SCAN": -78.4, "PBEsol": -22.7}, "core's_part_of_a_in_HSE06_MHz": 99.0, "axial_b_MHz": {"HSE06": -118, "DD-PBE0": -126, "r²SCAN": -94.7, "PBEsol": -70.0}, "principal_values_in_HSE06_MHz": [-282, 72.1, 72.1], "axis_of_b_in_HSE06": "0.00 1.00 0.00", "quadrupole_coupling_eQVzz/h_MHz": {"HSE06": -14.9, "DD-PBE0": -16.0, "r²SCAN": -11.6, "PBEsol": -8.2}, "η_in_HSE06": 0.0}, {"nucleus": "¹⁷O", "count": 4, "place_Å": "-0.01 -5.23 2.08", "from_the_nearest_atom_with_the_most_spin_Å": 2.95, "neighbours": "6 Mg at 2.08 to 2.14 Å", "spin_on_each_atom": {"HSE06": 0.027, "DD-PBE0": 0.022, "r²SCAN": 0.036, "PBEsol": 0.04}, "spin_in_its_sphere_in_HSE06": {"s": 0.001, "p": 0.025}, "isotropic_a_MHz": {"HSE06": -2.25, "DD-PBE0": -2.61, "r²SCAN": -4.07, "PBEsol": -1.33}, "core's_part_of_a_in_HSE06_MHz": 3.99, "axial_b_MHz": {"HSE06": -5.0, "DD-PBE0": -4.16, "r²SCAN": -6.23, "PBEsol": -6.47}, "principal_values_in_HSE06_MHz": [-12.2, 2.76, 2.73], "axis_of_b_in_HSE06": "0.00 0.73 -0.69", "quadrupole_coupling_eQVzz/h_MHz": {"HSE06": -0.75, "DD-PBE0": -0.68, "r²SCAN": -0.81, "PBEsol": -0.8}, "η_in_HSE06": 0.6}, {"nucleus": "¹⁷O", "count": 4, "place_Å": "0.00 -1.03 -2.23", "from_the_nearest_atom_with_the_most_spin_Å": 3.07, "neighbours": "5 Mg at 2.02 to 2.06 Å", "spin_on_each_atom": {"HSE06": 0.022, "DD-PBE0": 0.016, "r²SCAN": 0.036, "PBEsol": 0.041}, "spin_in_its_sphere_in_HSE06": {"s": 0.001, "p": 0.02}, "isotropic_a_MHz": {"HSE06": -2.45, "DD-PBE0": -2.58, "r²SCAN": -4.12, "PBEsol": -1.28}, "core's_part_of_a_in_HSE06_MHz": 3.22, "axial_b_MHz": {"HSE06": -4.05, "DD-PBE0": -3.08, "r²SCAN": -6.08, "PBEsol": -6.35}, "principal_values_in_HSE06_MHz": [-10.6, 1.61, 1.59], "axis_of_b_in_HSE06": "0.00 -0.58 0.81", "quadrupole_coupling_eQVzz/h_MHz": {"HSE06": -0.87, "DD-PBE0": -0.87, "r²SCAN": -0.87, "PBEsol": -0.97}, "η_in_HSE06": 0.66}, {"nucleus": "²⁵Mg", "count": 1, "place_Å": "0.00 -5.37 0.00", "from_the_nearest_atom_with_the_most_spin_Å": 2.24, "neighbours": "6 O at 2.00 to 2.24 Å", "spin_on_each_atom": {"HSE06": 0.008, "DD-PBE0": 0.01, "r²SCAN": 0.005, "PBEsol": 0.005}, "spin_in_its_sphere_in_HSE06": {"s": -0.002, "p": 0.001, "d": 0.003}, "isotropic_a_MHz": {"HSE06": 5.58, "DD-PBE0": 5.0, "r²SCAN": 4.62, "PBEsol": 2.91}, "axial_b_MHz": {"HSE06": -0.82, "DD-PBE0": -0.93, "r²SCAN": -0.62, "PBEsol": -0.49}, "principal_values_in_HSE06_MHz": [6.41, 6.41, 3.94], "axis_of_b_in_HSE06": "0.00 1.00 0.00", "quadrupole_coupling_eQVzz/h_MHz": {"HSE06": 6.11, "DD-PBE0": 6.89, "r²SCAN": 4.36, "PBEsol": 2.64}, "η_in_HSE06": 0.0}, {"nucleus": "²⁵Mg", "count": 4, "place_Å": "0.00 -3.09 2.14", "from_the_nearest_atom_with_the_most_spin_Å": 2.15, "neighbours": "6 O at 2.06 to 2.15 Å", "spin_on_each_atom": {"HSE06": -0.005, "DD-PBE0": -0.005, "r²SCAN": -0.005, "PBEsol": -0.004}, "spin_in_its_sphere_in_HSE06": {"s": -0.001, "p": -0.001, "d": -0.001}, "isotropic_a_MHz": {"HSE06": 2.08, "DD-PBE0": 2.0, "r²SCAN": 2.01, "PBEsol": 1.88}, "axial_b_MHz": {"HSE06": -0.24, "DD-PBE0": -0.26, "r²SCAN": -0.15, "PBEsol": -0.12}, "principal_values_in_HSE06_MHz": [2.34, 2.29, 1.6], "axis_of_b_in_HSE06": "0.00 0.03 1.00", "quadrupole_coupling_eQVzz/h_MHz": {"HSE06": 3.35, "DD-PBE0": 3.75, "r²SCAN": 2.17, "PBEsol": 1.07}, "η_in_HSE06": 0.25}], "agreement_between_methods": {"about": "Each is against HSE06. The overlap is 1 − Σ|s − s′|/Σ(|s| + |s′|) over all atoms, and is 1 where their spins are the same. The counts and the mean are over the shells above that have a principal value of 5 MHz or more in HSE06, and the mean is of the changes' sizes, in the principal value whose axis lies nearest to that of HSE06's largest.", "DD-PBE0": {"overlap_of_the_atoms'_spins": 0.94, "shells_with_the_same_sign_of_a": "4 of 4", "same_strongest_shell": true, "mean_change_in_the_largest_principal_value_percent": 11}, "r²SCAN": {"overlap_of_the_atoms'_spins": 0.84, "shells_with_the_same_sign_of_a": "4 of 4", "same_strongest_shell": true, "mean_change_in_the_largest_principal_value_percent": 28}, "PBEsol": {"overlap_of_the_atoms'_spins": 0.69, "shells_with_the_same_sign_of_a": "4 of 4", "same_strongest_shell": true, "mean_change_in_the_largest_principal_value_percent": 35}}, "host_crystal": {"space_group": "Fm-3m", "primitive_cell_Å": ["2.1019 -2.1019 0.0000", "-2.1019 0.0000 -2.1019", "2.1019 2.1019 0.0000"], "supercell_matrix": [[1, 4, 5], [-1, -2, 3], [3, -2, -1]], "nearest_image_Å": 12.6}, "run_times": ["a rough start in PBEsol or PBEsol+U, an HSE06 relaxation, and the couplings in HSE06 and then in the three other methods, in VASP (158 atoms): 2,700 s on 16 vCPUs (AMD EPYC)."]}